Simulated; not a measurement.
{"formula": "RbTi2Br9", "space_group": "P2/c", "property": "point defect", "of": {"defect": "Br vacancy", "site": ["Br", "4g", 0.2944, 0.4022, 0.4541]}, "method": {"name": "r²SCAN+rVV10 supercell at one k-point, searched from several starting structures in PBEsol, corrected for its size, and set against HSE06's band edges", "program": "VASP 6.6.1, with our DFT code for the band edges and the permittivity, and pydefect 0.10.1 for the correction", "known_error": "Seven anion vacancies' levels were 0.6 eV from measured ones on average; formation energies were 0.5 eV off for Schottky and Frenkel pairs, nearly all in halides, and a like calculation of neutral oxygen vacancies was 0.8 eV off."}, "notes": ["The remaining notes are on the crystal's structure and ground state.", "The gap of a halide in r²SCAN+rVV10 is typically 25 to 35% too narrow, by our tests."], "caution": "Some of these results are doubtful; see the notes after them.", "values": {"host_band_gap_eV": 2.69, "stable_charges": [1, 0], "further_charges_may_be_stable": true, "transition_levels": [{"charges": "+1/0", "above_valence_band_eV": 1.67, "below_conduction_band_eV": 1.03}], "formation_energy_with_fermi_level_at_valence_band_top_eV": {"+1": -0.91, "0": 0.76}, "formation_energy_with_fermi_level_in_mid_gap_eV": 0.44, "growth_for_these_energies": {"chemical_potentials_from_elements_at_0_K_eV": {"Br": -0.93}, "in_equilibrium_with": ["the phases into which the crystal would decompose, in its place", "solid TiBr₄ (structure by analogy)", "solid TiBr₃ from the Materials Project"]}, "unpaired_electrons": {"+1": 0, "0": 1}, "capture_of_a_carrier": {"charge_before": 0, "captures": "hole", "zero_phonon_line_eV": 1.67, "relaxation_energy_eV": 0.49, "mean_phonon_energy_meV": 32, "huang_rhys_factor": 15.3, "classical_barrier_to_nonradiative_capture_eV": 0.71, "emission_peak_if_radiative_eV": 1.18, "emission_width_at_300_K_eV": 0.4}}, "structure": {"cell": {"a": 9.571, "b": 6.518, "c": 12.564, "beta": 113.09}, "sites": [["Rb", "2e", 0, 0.0856, 0.25], ["Ti", "4g", 0.3233, 0.245, 0.6321], ["Br", "2f", 0.5, 0.4571, 0.25], ["Br", "4g", 0.1067, 0.3985, 0.6534], ["Br", "4g", 0.2036, 0.0782, 0.0553], ["Br", "4g", 0.2944, 0.4022, 0.4541], ["Br", "4g", 0.4112, 0.0904, 0.8443]], "relaxed_in": "r²SCAN+rVV10", "starting_structure": "a guess, made by putting other elements into another crystal's structure, and relaxing or resizing it with learned potentials"}, "ground_state": {"method": "r²SCAN+rVV10", "program": "our DFT code", "energy_above_hull_meV_per_atom": 5, "magnetic_order": "none"}, "notes_on_the_results": {"notes": ["Charges from +1 to −1 were calculated, in a supercell of 48 atoms whose images lie 11.6 Å apart. There, at one mean-value k-point, away from Γ, VASP relaxed seven defect structures with PBEsol, and then, with r²SCAN+rVV10, the best at each charge that the defect held. A relaxation stops, often at its first step in the second functional, once it is predicted to gain under 4 meV more in the first or 8 meV in the second, and that gain is counted. One that runs out of steps may have up to 50 meV left. The size correction (after Kumagai and Oba) uses a static permittivity of 6.6 to 10.7 by axis. Of three sites it is on the one that is lowest at a charge of +1, by 0.02 and 0.08 eV in PBEsol. Its other charges were started only there, and on another site its levels may differ. Of the five sites that Br has, only three were calculated.", "Aligned by the mean electrostatic potential, HSE06's valence-band top lies 0.44 eV below r²SCAN+rVV10's, and its conduction-band bottom 0.43 eV above r²SCAN+rVV10's, whose gap is 1.82 eV with the supercell's settings. Unless it is said below, a deep level stays put while those edges move, so its depth changes by that edge's shift.", "At a charge of +1, its nearest Ti (at first 2.38 Å away) moves about 0.55 Å outwards. At a charge of 0, with one unpaired electron and 92% of the atoms' spin on two Ti, its nearest Ti (at first 2.38 Å away) moves about 0.5 Å outwards. At a charge of −1, its nearest Ti (at first 2.38 Å away) moves about 0.5 Å outwards.", "By these energies the crystal can't form from Br₂ at 1000 K and 1 bar (−1.08 eV for Br), so, of the growths that its competing phases allow, the one that needs the least of that gas is taken, whether or not it is the best. These energies put the crystal 5 meV per atom above its competing phases of other formulas, which is within the functional's error, so it is taken as level with them, which narrows the chemical potentials' range or fixes them.", "At a charge of 0 the defect can capture a hole from the valence-band top, which frees 1.67 eV. The atoms then move, by 3.5 amu^½ Å in mass-weighted distance, and give 0.49 eV to phonons, so the emission peaks at 1.18 eV. Of that relaxation, 0.16 eV is the correction for the cell's size, mostly for the ions' polarisation beyond it. The motion and its forces are only those within the cell. By the forces that set off that motion, the phonons' mean energy is 32 meV, and so the Huang–Rhys factor is 15. That makes the band 0.29 eV wide at half its height in the cold, and 0.40 eV at 300 K. The two states' parabolas cross 0.71 eV up, which is the classical barrier to capture without light. Any error in HSE06's gap passes into these energies. Stiff modes rule the phonons' mean energy, so the Huang–Rhys factor is a lower bound. The hole is taken from its band's edge, though by this method it first traps itself in this crystal, by 0.25 eV, which would lower the zero-phonon line by as much. In our tests in GaN, this method's emission peaks were 0.15 to 0.9 eV too low.", "The energy at a charge of −1 turns on whether one of its orbitals shifts with a band edge from r²SCAN to HSE06, so neither that nor its levels are settled. Whether a charge more negative than 0 is stable isn't known, since that turns on an energy that this method can't give.", "These numbers aren't settled, and are only for information. With the Fermi level at the valence-band top, the formation energy came out at 3.31 eV at a charge of −1. Counted from the valence-band top, the runs put the level (0/−1) at 2.55 eV.", "With the Fermi level less than 0.91 eV above the valence-band top its energy is below zero, so it would form until it had pushed the Fermi level back.", "HSE06 often makes so wide a gap too narrow, by a few tenths of an eV or, in the widest, by over 2 eV, so levels may lie further from one edge or both than is given, and one just inside the true gap may be missed. The edges' error also passes into the formation energies of charged states, and of those with a shallow or localised carrier."]}, "run_times": {"this_property": ["Our DFT code, r²SCAN single point (24 atoms, 12 k-points): 10 s on 4 vCPUs (Intel Xeon).", "Our DFT code, r²SCAN single point (24 atoms, 60 k-points): 14 s on 16 vCPUs (Intel Xeon).", "Our DFT code, r²SCAN single point with band energies, 4 runs (24 atoms): from 10 s (45 k-points, bands at 4 k-points) to 16 s (12 k-points, bands at 55 k-points) on 16 vCPUs, summing to 54 s.", "Our DFT code, HSE06 single point with band energies (24 atoms, 12 k-points, bands at 3 k-points): 2.4 min on 32 vCPUs (Intel Xeon).", "Our DFT code, r²SCAN DFPT Γ-point phonons, permittivity and Born charges with their ground state (24 atoms, 24 k-points, further k-points of its own for the field's response): 94 s on 16 vCPUs (AMD EPYC).", "pydefect, finite-size charge corrections, 8 runs: 1 to 3 s each on 4 vCPUs, summing to 19 s.", "Its runs, timed or not, include those on the perfect crystal, and any on an element, but not those behind its hull of competing phases."]}}